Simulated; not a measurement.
{"material": "amorphous SiO₂/largely crystalline HfO₂ with an oxide layer of 50% Ta and 50% Zr, at 10.9×10¹⁴ cations/cm²", "family": "thinner and thicker dipole layers between amorphous silica and largely crystalline hafnia", "design": {"dopant": "Ta", "codopant": "Zr", "share": 50, "cations": 12}, "added_cations_1e14_per_cm2": {"Ta": 5.44, "Zr": 5.44}, "method": "Learned potentials made this structure. NEP89 quenched the two films, and PET-MAD relaxed them, and then, with every mass set to 25 u, melted the middle of the stack at 5000 K, held it at 3200 K for 4.5 ps, cooled it to 1400 K in 9 ps and then to 100 K, and relaxed it. r²SCAN at 500 eV (PAW, Γ point, dipole correction) then relaxed it for up to 12 steps, towards 0.12 eV/Å. Atoms tagged 0 stayed where the potentials put them, and those tagged 2 moved as one body. The undoped stacks' and crystalline oxides' values were calculated beforehand in the DFT code, with the same PAW files. A threshold shift is the vacuum step of a blank, which is the same stack with a layer of HfO₂, less this stack's. The blank's layer has as many cations as this one. What HSE06 adds to the blank is taken from a blank with eight. No cell was tested for whether bonds still join the silica to the hafnia.", "check_against_measurements": "At this dose the method failed its check. With La, Al and Y, mean shifts from the blank were 0.37 V off, where predicting no shift gives 0.29, though the three came out in the measured order. From the stack with no layer, which wasn't the check's zero, they were 0.20 V off. The measured values were interpolated or scaled from other doses, and the other elements and quantities are unchecked at this one. Measured with Ta alone, in other stacks: about +0.1 V from a cap of unknown dose (Sato et al., VLSI Symposium 2008). No measured shift was compared for Zr.", "limits": "There is no silicon channel, gate metal or fixed charge, and the layer was put at the interface by hand. The potentials have no explicit long-range electrostatics. PET-MAD's energies favour large dipoles more than r²SCAN's do, so it probably exaggerates differences between layers. The slab's free faces can set its gap. The melt's height is fixed by an assumed volume for each oxide, which the added thickness mostly repeats.", "note": "This is one small glass. Its step scatters from glass to glass by 0.6 to 1.2 V, depending on the layer, so only the mean of many is a prediction. A state's shares are as the DFT code divides it among the atoms, and another division would give other shares.", "zero_of_the_shifts": "The blank only adds HfO₂ to HfO₂, which should shift nothing, yet its vacuum step lies 0.41 ± 0.05 V from that of the stack with no layer, for an unknown cause. So the zero of these shifts is unsure by about that much, and those from the blank were mostly more negative than the measured ones. This layer's mean shift is negative from the blank and positive from the stack with no layer, so the calculation doesn't show which way it moves a threshold.", "threshold_shift_of_all_cells_V": {"mean": -0.177, "standard_error": 0.065, "cells": 128, "mean_from_the_stack_with_no_layer": 0.232}, "r2SCAN": {"vacuum_step_hafnia_less_silica_eV": -1.199, "slab_gap_eV": 3.702, "highest_filled_state_shares": {"O": 0.94, "Si": 0.0, "Hf": 0.05, "Zr": 0.0, "Ta": 0.01}, "lowest_empty_state_shares": {"O": 0.36, "Si": 0.0, "Hf": 0.12, "Zr": 0.01, "Ta": 0.51}, "threshold_shift_V": -0.058, "largest_force_left_eV_per_angstrom": 0.047, "dopants": {"Ta": {"effective_coordination_number": 5.09, "oxygen_bond_angstrom": 1.932, "share_of_its_oxygens_on_Si": 0.06, "share_of_its_oxygens_on_Hf": 0.55}, "Zr": {"effective_coordination_number": 5.2, "oxygen_bond_angstrom": 2.064, "share_of_its_oxygens_on_Si": 0.08, "share_of_its_oxygens_on_Hf": 0.36}}, "Si_O_Si_bridges": 46, "oxygens_on_one_Si": 4, "O_O_bonds": 0}, "HSE06_on_that_structure": {"vacuum_step_hafnia_less_silica_eV": -1.302, "slab_gap_eV": 4.816}, "structure_from_the_learned_potentials": {"cell_angstrom": [10.5, 10.5, 31.0], "elements": "O Si Si O O Si Si O O Si O O Si O O O O O Si O O O O O O O O O Si O O Si O O O Si Si O O O Si O O O Si O O Si O O Si Si Si O Si O O O O Si O O Si Si Si O Si Si O O O O Hf Hf O Hf Hf O O O Hf Hf O O O O O O O O O O Hf O O O Hf Hf Hf O O O O O O Hf O Hf O O O O O O O O O Hf Hf Hf O O O Hf O O O Hf O O Hf Hf Hf O O Hf O O Hf O O Hf O Hf Zr O O O O O O O O Zr Zr O Zr O O O O Ta Ta O Ta O Ta O O Zr O O O Ta O O O Ta O Zr O O O", "tags": "100010111110100100110000101010101110111100001000010111000110101000100110121112112212122212122221121221112221121211222221211111121211212222111122111111111111111111111111111111111111111", "positions_angstrom": [[10.222, 0.052, 10.032], [2.773, 7.508, 6.092], [5.548, 6.995, 6.896], [3.584, 1.217, 7.837], [2.514, 2.284, 10.001], [3.217, 6.475, 8.603], [10.358, 5.031, 10.609], [3.285, 3.309, 12.35], [3.81, 10.44, 10.128], [4.253, 10.225, 11.679], [8.293, 2.511, 9.195], [2.497, 7.604, 7.692], [3.7, 2.149, 13.42], [8.548, 8.969, 5.934], [0.393, 4.509, 6.671], [0.078, 9.05, 12.188], [6.854, 7.806, 7.408], [10.115, 5.268, 9.034], [3.735, 1.381, 9.414], [6.584, 7.763, 14.056], [9.142, 8.653, 8.505], [6.147, 5.694, 6.135], [2.276, 0.732, 5.705], [8.913, 0.657, 7.472], [1.37, 4.492, 10.886], [10.33, 0.14, 5.327], [10.41, 1.235, 12.496], [8.212, 4.478, 7.378], [9.956, 10.427, 11.648], [4.796, 1.503, 5.555], [9.25, 3.991, 11.175], [2.027, 4.667, 6.625], [3.232, 6.868, 10.173], [8.374, 10.172, 12.036], [5.121, 2.157, 9.815], [0.05, 9.358, 8.925], [5.365, 3.757, 9.576], [3.46, 0.721, 12.637], [3.154, 8.263, 17.808], [4.013, 8.682, 12.012], [6.69, 4.342, 6.836], [7.545, 0.778, 5.211], [4.416, 7.71, 5.94], [2.776, 3.269, 6.215], [7.187, 0.489, 11.307], [5.593, 3.934, 7.978], [2.401, 5.958, 5.657], [9.656, 5.201, 7.487], [9.346, 6.672, 6.876], [7.48, 2.055, 11.61], [8.824, 0.057, 5.94], [2.748, 3.64, 10.879], [0.549, 7.745, 11.381], [0.834, 8.254, 9.845], [1.202, 10.078, 6.032], [2.55, 5.073, 8.113], [4.798, 6.534, 8.257], [10.078, 6.456, 11.323], [4.016, 4.429, 10.163], [6.364, 1.635, 5.968], [6.694, 4.236, 10.37], [6.475, 1.238, 7.55], [7.951, 3.232, 10.615], [3.366, 1.736, 6.322], [7.773, 1.135, 8.534], [0.888, 9.844, 7.623], [3.338, 7.232, 11.738], [8.456, 7.984, 7.2], [6.737, 3.186, 5.723], [1.817, 7.246, 12.224], [7.308, 0.155, 9.724], [1.851, 8.677, 5.439], [8.099, 8.334, 21.49], [4.561, 2.152, 25.363], [9.003, 9.063, 19.704], [8.017, 2.903, 21.67], [1.082, 8.337, 21.694], [2.81, 1.003, 25.787], [4.551, 1.656, 20.15], [9.885, 4.946, 18.461], [2.808, 10.069, 24.26], [6.313, 10.068, 24.258], [5.2, 2.255, 13.996], [4.56, 3.404, 23.781], [2.92, 7.209, 21.918], [6.313, 8.695, 25.728], [9.811, 8.694, 25.739], [8.072, 8.656, 23.776], [9.878, 9.76, 22.03], [2.808, 6.256, 25.788], [6.231, 9.855, 22.145], [4.561, 0.68, 23.972], [9.808, 4.814, 24.264], [8.06, 5.932, 23.968], [6.312, 1.003, 25.786], [2.749, 9.775, 22.13], [9.875, 5.718, 20.482], [4.56, 7.402, 25.36], [6.29, 5.666, 20.526], [1.052, 8.656, 23.776], [8.063, 3.406, 23.779], [8.401, 8.061, 16.786], [2.8, 2.009, 21.943], [1.065, 1.59, 20.153], [1.06, 0.683, 23.971], [2.807, 4.815, 24.266], [4.559, 5.93, 23.973], [1.02, 2.991, 21.674], [6.349, 4.426, 22.143], [6.312, 3.444, 25.734], [2.74, 4.577, 22.158], [8.063, 0.683, 23.968], [9.769, 1.939, 21.787], [9.832, 7.23, 21.891], [1.059, 3.405, 23.784], [2.806, 8.695, 25.728], [6.31, 6.254, 25.787], [8.063, 2.15, 25.362], [6.31, 4.816, 24.263], [7.696, 4.353, 17.866], [4.562, 8.655, 23.776], [8.09, 6.612, 20.192], [4.521, 6.885, 20.064], [9.912, 0.346, 20.226], [0.237, 2.097, 15.669], [1.895, 2.92, 17.704], [9.799, 4.462, 22.033], [8.062, 7.402, 25.359], [4.388, 9.702, 20.161], [9.806, 3.442, 25.738], [7.545, 9.275, 18.156], [2.795, 0.523, 20.419], [1.057, 7.403, 25.361], [6.71, 8.997, 20.028], [9.807, 6.25, 25.789], [9.811, 10.064, 24.262], [9.81, 0.999, 25.789], [1.058, 5.931, 23.973], [4.673, 8.377, 21.65], [0.412, 7.691, 17.606], [9.546, 7.368, 14.553], [4.555, 3.04, 21.727], [2.81, 3.445, 25.739], [1.06, 2.149, 25.366], [9.842, 6.525, 16.258], [6.82, 2.854, 17.045], [9.541, 10.188, 14.737], [1.284, 9.486, 20.014], [2.785, 0.299, 18.282], [10.284, 0.051, 18.162], [6.267, 1.896, 21.858], [1.02, 5.275, 16.301], [4.259, 8.86, 15.294], [2.18, 1.457, 16.316], [4.517, 6.722, 17.804], [6.987, 10.217, 16.03], [4.452, 9.842, 17.312], [4.734, 6.153, 15.858], [6.119, 0.298, 18.403], [4.454, 4.466, 20.351], [6.17, 5.515, 18.413], [1.283, 4.593, 17.978], [4.842, 7.352, 14.449], [4.324, 1.073, 16.284], [2.869, 5.742, 20.611], [1.277, 4.337, 20.137], [1.227, 9.328, 17.875], [2.851, 5.573, 18.525], [8.34, 5.256, 16.301], [8.16, 8.74, 14.906], [1.62, 10.021, 16.171], [5.814, 8.256, 17.674], [5.827, 10.462, 11.926], [9.714, 1.437, 14.322], [2.6, 2.224, 14.571], [1.166, 6.755, 20.28], [7.834, 4.045, 20.011], [6.083, 0.421, 20.393], [6.32, 7.182, 21.932], [6.263, 1.62, 15.61], [8.004, 2.044, 14.509], [4.14, 6.412, 12.887], [7.954, 1.099, 20.2]]}, "structure_after_r2SCAN": {"cell_angstrom": [10.5, 10.5, 31.0], "elements": "O Si Si O O Si Si O O Si O O Si O O O O O Si O O O O O O O O O Si O O Si O O O Si Si O O O Si O O O Si O O Si O O Si Si Si O Si O O O O Si O O Si Si Si O Si Si O O O O Hf Hf O Hf Hf O O O Hf Hf O O O O O O O O O O Hf O O O Hf Hf Hf O O O O O O Hf O Hf O O O O O O O O O Hf Hf Hf O O O Hf O O O Hf O O Hf Hf Hf O O Hf O O Hf O O Hf O Hf Zr O O O O O O O O Zr Zr O Zr O O O O Ta Ta O Ta O Ta O O Zr O O O Ta O O O Ta O Zr O O O", "tags": "100010111110100100110000101010101110111100001000010111000110101000100110121112112212122212122221121221112221121211222221211111121211212222111122111111111111111111111111111111111111111", "positions_angstrom": [[10.215, 0.045, 10.033], [2.773, 7.508, 6.092], [5.548, 6.995, 6.896], [3.584, 1.217, 7.837], [2.517, 2.216, 10.017], [3.217, 6.475, 8.603], [10.381, 4.986, 10.6], [3.197, 3.134, 12.416], [3.825, 10.384, 10.092], [4.244, 10.118, 11.642], [8.298, 2.503, 9.196], [2.497, 7.604, 7.692], [3.528, 1.913, 13.463], [8.548, 8.969, 5.934], [0.393, 4.509, 6.671], [-0.039, 8.967, 12.159], [6.854, 7.806, 7.408], [10.115, 5.268, 9.034], [3.745, 1.341, 9.413], [6.459, 7.247, 14.125], [9.142, 8.653, 8.505], [6.147, 5.694, 6.135], [2.276, 0.732, 5.705], [8.913, 0.657, 7.472], [1.378, 4.427, 10.898], [10.33, 0.14, 5.327], [10.349, 1.105, 12.578], [8.212, 4.478, 7.378], [9.902, 10.37, 11.634], [4.796, 1.503, 5.555], [9.252, 3.97, 11.163], [2.027, 4.667, 6.625], [3.167, 6.78, 10.17], [8.317, 10.147, 11.99], [5.131, 2.122, 9.801], [0.05, 9.358, 8.925], [5.354, 3.727, 9.579], [3.341, 0.508, 12.614], [2.918, 7.687, 17.752], [4.161, 8.542, 11.9], [6.69, 4.342, 6.836], [7.545, 0.778, 5.211], [4.416, 7.71, 5.94], [2.776, 3.269, 6.215], [7.145, 0.498, 11.292], [5.593, 3.934, 7.978], [2.401, 5.958, 5.657], [9.656, 5.201, 7.487], [9.346, 6.672, 6.876], [7.466, 2.055, 11.608], [8.824, 0.057, 5.94], [2.741, 3.547, 10.932], [0.555, 7.726, 11.358], [0.844, 8.249, 9.829], [1.202, 10.078, 6.032], [2.55, 5.073, 8.113], [4.798, 6.534, 8.257], [10.138, 6.405, 11.324], [4.012, 4.351, 10.234], [6.364, 1.635, 5.968], [6.688, 4.223, 10.358], [6.475, 1.238, 7.55], [7.946, 3.227, 10.611], [3.366, 1.736, 6.322], [7.773, 1.135, 8.534], [0.888, 9.844, 7.623], [3.337, 7.171, 11.716], [8.456, 7.984, 7.2], [6.737, 3.186, 5.723], [1.841, 7.354, 12.235], [7.28, 0.159, 9.711], [1.851, 8.677, 5.439], [7.786, 7.633, 21.44], [4.242, 1.382, 25.325], [8.734, 8.371, 19.683], [7.717, 2.191, 21.624], [0.759, 7.638, 21.633], [2.491, 0.234, 25.749], [4.25, 0.977, 20.119], [9.598, 4.346, 18.416], [2.489, 9.3, 24.222], [5.994, 9.298, 24.22], [5.004, 1.981, 14.104], [4.242, 2.635, 23.743], [2.594, 6.483, 21.893], [5.994, 7.926, 25.69], [9.492, 7.925, 25.701], [7.753, 7.887, 23.738], [9.582, 9.044, 21.993], [2.489, 5.487, 25.75], [5.93, 9.122, 22.106], [4.242, -0.089, 23.934], [9.489, 4.045, 24.226], [7.741, 5.163, 23.93], [5.993, 0.234, 25.748], [2.428, 9.04, 22.085], [9.549, 5.017, 20.473], [4.241, 6.633, 25.322], [5.977, 4.978, 20.503], [0.733, 7.887, 23.738], [7.744, 2.637, 23.741], [8.214, 7.522, 16.75], [2.492, 1.293, 21.908], [0.76, 0.911, 20.11], [0.741, -0.086, 23.933], [2.488, 4.046, 24.228], [4.24, 5.16, 23.935], [0.714, 2.289, 21.628], [6.034, 3.698, 22.095], [5.993, 2.675, 25.696], [2.419, 3.845, 22.112], [7.744, -0.086, 23.93], [9.465, 1.221, 21.757], [9.514, 6.514, 21.863], [0.74, 2.636, 23.746], [2.487, 7.926, 25.69], [5.991, 5.485, 25.749], [7.744, 1.381, 25.324], [5.991, 4.047, 24.225], [7.468, 3.818, 17.849], [4.242, 7.886, 23.738], [7.776, 5.935, 20.15], [4.203, 6.216, 20.035], [9.612, -0.342, 20.195], [0.019, 1.587, 15.764], [1.726, 2.34, 17.717], [9.495, 3.732, 22.007], [7.743, 6.633, 25.321], [4.094, 9.026, 20.151], [9.487, 2.673, 25.7], [7.291, 8.68, 18.116], [2.494, -0.161, 20.386], [0.738, 6.634, 25.323], [6.428, 8.33, 19.964], [9.488, 5.481, 25.751], [9.492, 9.295, 24.224], [9.491, 0.23, 25.751], [0.739, 5.162, 23.935], [4.34, 7.67, 21.616], [0.247, 7.107, 17.461], [9.386, 6.888, 14.514], [4.245, 2.34, 21.677], [2.491, 2.676, 25.701], [0.74, 1.38, 25.328], [9.608, 5.949, 16.176], [6.645, 2.256, 17.103], [9.364, 9.76, 14.649], [0.996, 8.812, 19.944], [2.53, -0.304, 18.255], [9.956, -0.606, 18.11], [5.965, 1.178, 21.832], [0.724, 4.62, 16.242], [4.077, 8.353, 15.248], [2.009, 0.951, 16.274], [4.249, 6.126, 17.785], [6.806, 9.699, 16.027], [4.206, 9.252, 17.257], [4.444, 5.586, 15.832], [5.815, -0.341, 18.382], [4.14, 3.79, 20.314], [5.876, 4.891, 18.395], [1.007, 3.982, 17.934], [4.71, 6.837, 14.482], [4.109, 0.514, 16.25], [2.549, 5.047, 20.576], [0.969, 3.667, 20.091], [0.97, 8.771, 17.797], [2.553, 4.973, 18.48], [8.045, 4.744, 16.263], [8.021, 8.28, 14.905], [1.402, 9.521, 16.117], [5.572, 7.646, 17.588], [5.782, 10.5, 11.924], [9.516, 1.038, 14.357], [2.397, 1.901, 14.594], [0.838, 6.078, 20.234], [7.584, 3.394, 19.991], [5.777, -0.27, 20.375], [5.998, 6.483, 21.885], [6.06, 1.126, 15.618], [7.785, 1.596, 14.552], [4.029, 6.19, 12.8], [7.655, 0.409, 20.155]]}, "run_times": ["melt and quench of 2 cells with the learned potential PET-MAD, 64 runs (183 atoms): 2,191 to 5,471 s each on 4 vCPUs (AMD EPYC, Intel Xeon).", "r²SCAN relaxation, 128 runs (183 atoms): 156 to 1,100 s each on 16 vCPUs (AMD EPYC, Intel Xeon).", "HSE06 single point, 4 runs (183 atoms): 549 to 808 s each on 16 vCPUs (AMD EPYC)."]}